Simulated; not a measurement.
{"formula": "RbNa(BH4)2", "space_group": "P3m1", "property": "spin–orbit splittings at the band edges", "method": {"name": "r²SCAN with spin–orbit coupling", "program": "dft", "known_error": "In our tests on 11 semiconductors with no atom heavier than tellurium, r²SCAN's split-off energies were typically 5% under the measured ones (in Carrier and Wei, arXiv:cond-mat/0403409), while its gaps are usually too narrow, and its spin splittings have had only one test against measurement (Sakano et al., arXiv:1205.3005)."}, "notes": ["The bands, and so the gap, were made self-consistent with spin–orbit coupling, with no atom moved.", "The remaining notes are on the crystal's structure and ground state.", "The gap in r²SCAN is typically 20 to 30% too narrow, by our tests."], "values": {"r²SCAN_gap_without_the_coupling_eV": 6.69, "r²SCAN_gap_with_the_coupling_eV": 6.68, "valence_top_at": "Γ", "conduction_bottom_at": "Γ", "valence_spin_splitting_meV": 0, "valence_spin_splitting_coefficient_α_eV_Å": "under 0.05", "conduction_spin_splitting_meV": 0, "conduction_spin_splitting_coefficient_α_eV_Å": "under 0.05"}, "structure": {"cell": {"a": 4.809, "c": 7.234}, "sites": [["Rb", "1a", 0, 0, 0], ["Na", "1b", "1/3", "2/3", 0.4603], ["B", "1b", "1/3", "2/3", 0.8106], ["B", "1c", "2/3", "1/3", 0.3096], ["H", "1b", "1/3", "2/3", 0.9797], ["H", "1c", "2/3", "1/3", 0.1413], ["H", "3d", 0.4721, 0.5279, 0.7558], ["H", "3d", 0.8053, 0.1947, 0.3677]], "relaxed_in": "r²SCAN", "starting_structure": "a calculated one from the Alexandria database"}, "ground_state": {"method": "r²SCAN", "program": "dft", "energy_above_hull_meV_per_atom": 14, "magnetic_order": "none"}, "notes_on_the_results": {"notes": ["Without the coupling, the valence edge at Γ has three levels within 147 meV. With it, the second pair of levels there lies 4.0 meV lower than the first, and the third 149 meV lower. The closest fit to one threefold level has a split-off energy of 6.0 meV. That doesn't count as a value, since unrelated levels can fit so small an energy by chance.", "Without the coupling, the conduction edge isn't a threefold level that lies clear of the other bands, so it gets no split-off energy.", "Spins at the valence edge: the band's two branches lie within 1 meV of each other. Near Γ they have no splitting that is linear in k, or one with a coefficient under 0.05 eV Å.", "Spins at the conduction edge: the band's two branches lie within 1 meV of each other. Near Γ they have no splitting that is linear in k, or one with a coefficient under 0.05 eV Å. The fit gives about 0.010, which is too small to be resolved here."]}, "run_times": {"this_property": ["r²SCAN+SOC single point with band energies (12 atoms, 72 k-points, with a search for the band edges over many further k-points): 9 s on 16 vCPUs (Intel Xeon)."]}}